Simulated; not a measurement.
{"material": "amorphous SiO₂/largely crystalline HfO₂ with an oxide layer of 75% Ce and 25% Dy", "family": "dipole layers between amorphous silica and largely crystalline hafnia", "design": {"dopant": "Ce", "codopant": "Dy", "share": 25}, "added_cations_1e14_per_cm2": {"Ce": 5.44, "Dy": 1.81}, "method": "Learned potentials made this structure. NEP89 quenched the two films, and PET-MAD relaxed them, and then, with every mass set to 25 u, melted the middle of the stack at 5000 K, held it at 3200 K for 4.5 ps, cooled it to 1400 K in 9 ps and then to 100 K, and relaxed it. r²SCAN in our DFT code at 500 eV (PAW, Γ point, dipole correction) then relaxed it for up to 12 steps, towards 0.12 eV/Å. Atoms tagged 0 stayed where the potentials put them, and those tagged 2 moved as one body. The undoped stacks' and crystalline oxides' values were calculated beforehand in our DFT code, with the same PAW files. A threshold shift is the vacuum step of a blank, which is the same stack with a layer of HfO₂, less this stack's. The learned potential is poor for open 4f shells, so it melted Y in place of Dy, and only the DFT relaxation tells the two apart. There Dy is trivalent, with its 4f electrons held in the core, so their levels are left out of the gap.", "check_against_measurements": "This method missed its check: for six elements, differences between mean shifts were 0.32 V off, where 0.25 was allowed and predicting no change gives 0.44. That supports a large change's direction, and not its size. The other quantities are unchecked. No measured shift was compared for Ce. Measured with Dy alone, in other stacks: about −0.25 V from a 1 nm cap, of which an unknown share reached the interface (Van Elshocht et al., Journal of Vacuum Science and Technology B 27, 209, 2009).", "limits": "There is no silicon channel, gate metal or fixed charge, and the layer was put at the interface by hand. The potentials have no explicit long-range electrostatics. PET-MAD's energies favour large dipoles more than r²SCAN's do, so it probably exaggerates differences between layers. The slab's free faces can set its gap. The melt's height is fixed by an assumed volume for each oxide, which the added thickness mostly repeats.", "note": "This is one small glass. Its step scatters from glass to glass by 0.6 to 1.2 V, depending on the layer, so only the mean of many is a prediction. A state's shares are as our DFT code divides it among the atoms, and another division would give other shares.", "caution": "Some of these results are doubtful; see the notes after them.", "zero_of_the_shifts": "The blank only adds HfO₂ to HfO₂, which should shift nothing, yet its vacuum step lies 0.26 ± 0.05 V from that of the stack with no layer, for an unknown cause. So the zero of these shifts is unsure by about that much, and those from the blank were mostly more negative than the measured ones.", "threshold_shift_of_all_cells_V": {"mean": -0.391, "standard_error": 0.057, "cells": 126, "mean_from_the_stack_with_no_layer": -0.13}, "r2SCAN": {"vacuum_step_hafnia_less_silica_eV": -0.634, "slab_gap_eV": 0.859, "highest_filled_state_shares": {"Si": 0.0, "O": 0.94, "Hf": 0.06, "Dy": 0.0, "Ce": 0.0}, "lowest_empty_state_shares": {"Si": 0.0, "O": 0.04, "Hf": 0.0, "Dy": 0.0, "Ce": 0.96}, "threshold_shift_V": -0.526, "largest_force_left_eV_per_angstrom": 0.093, "dopants": {"Ce": {"effective_coordination_number": 4.82, "oxygen_bond_angstrom": 2.228, "share_of_its_oxygens_on_Si": 0.21, "share_of_its_oxygens_on_Hf": 0.71}, "Dy": {"effective_coordination_number": 5.17, "oxygen_bond_angstrom": 2.25, "share_of_its_oxygens_on_Si": 0.55, "share_of_its_oxygens_on_Hf": 0.45}}, "Si_O_Si_bridges": 41, "oxygens_on_one_Si": 14, "O_O_bonds": 0}, "structure_from_the_learned_potentials": {"cell_angstrom": [10.5, 10.5, 30.0], "elements": "Si Si O O Si O Si O Si Si O O O O O O Si O O Si O O Si O O O O O Si O O O O Si O O Si Si O O Si O Si Si O O Si Si O O O O O O Si O O O O O O O Si O O Si O Si Si O O Si O O O O O O Hf O Hf O O O Hf O O O O O O O Hf O O Hf O O O Hf O Hf Hf Hf Hf O Hf O Hf Hf O Hf O O O O O Hf O O Hf Hf O O Hf Hf O O O O O O O O O Hf Hf O O O Hf O Hf Hf O O O O Dy O O O O Ce Dy O O O Ce Ce Ce O Ce O O O Ce", "tags": "01010000111000011101111001001111111001100001110001010110001110011110111022211112211121111122122211112122122121122121211221212111121112221121111211111111111111111111111", "positions_angstrom": [[4.026, 0.804, 6.242], [8.819, 4.448, 10.413], [7.85, 9.579, 5.396], [8.12, 5.841, 10.014], [6.425, 9.243, 6.154], [7.815, 1.216, 8.61], [9.622, 6.257, 6.071], [5.628, 2.714, 8.889], [5.11, 7.462, 11.104], [2.15, 3.249, 10.53], [0.573, 4.222, 13.775], [0.784, 2.546, 5.551], [5.471, 4.987, 5.602], [0.204, 5.222, 5.371], [9.85, 6.064, 7.69], [6.117, 7.581, 9.811], [6.903, 2.053, 9.651], [3.72, 6.776, 10.533], [6.724, 6.075, 7.663], [6.705, 6.193, 9.268], [10.165, 4.277, 9.552], [3.736, 3.526, 10.396], [10.475, 3.275, 12.625], [9.876, 7.841, 5.724], [8.093, 5.905, 5.562], [7.174, 0.985, 13.44], [2.8, 4.302, 5.49], [1.184, 4.244, 7.564], [1.676, 5.408, 14.173], [6.502, 1.166, 10.968], [1.498, 6.438, 9.003], [2.029, 2.045, 9.39], [4.877, 0.196, 16.077], [4.71, 3.976, 9.189], [5.676, 5.078, 9.805], [3.598, 0.368, 7.776], [8.024, 10.09, 8.52], [1.304, 0.478, 18.989], [4.811, 3.957, 15.518], [4.524, 2.376, 6.086], [1.084, 0.961, 5.854], [5.212, 10.276, 5.77], [9.383, 9.387, 5.966], [2.167, 6.441, 10.487], [9.408, 4.376, 11.944], [4.631, 0.752, 12.803], [1.238, 4.073, 5.952], [2.177, 0.593, 8.564], [4.113, 4.438, 7.743], [5.753, 3.167, 12.605], [6.049, 7.687, 5.755], [9.707, 1.966, 13.135], [2.629, 0.649, 5.374], [8.246, 9.572, 10.024], [5.974, 1.622, 12.505], [6.734, 9.429, 7.756], [9.28, 9.691, 7.571], [1.032, 0.646, 7.442], [7.863, 3.215, 10.201], [0.083, 9.956, 11.723], [4.8, 9.005, 11.516], [10.432, 10.447, 5.273], [4.257, 4.004, 6.186], [5.782, 6.646, 12.271], [0.642, 6.665, 14.272], [4.062, 9.743, 12.76], [1.914, 9.908, 9.67], [0.467, 5.274, 8.584], [1.445, 9.326, 11.124], [3.042, 5.496, 13.395], [1.776, 4.875, 10.849], [6.55, 6.152, 6.069], [5.464, 9.907, 23.915], [7.93, 8.488, 22.573], [2.914, 10.03, 24.028], [10.307, 1.079, 19.22], [9.086, 4.341, 17.19], [0.259, 1.215, 22.086], [3.891, 5.548, 16.532], [10.437, 10.058, 24.071], [9.766, 1.484, 23.718], [2.578, 5.585, 18.271], [0.083, 8.347, 21.923], [6.992, 2.581, 16.014], [9.532, 4.821, 23.586], [4.504, 6.898, 19.619], [1.231, 3.385, 20.452], [8.246, 0.487, 17.069], [3.57, 7.712, 17.027], [0.054, 5.049, 21.926], [3.025, 6.688, 23.956], [7.954, 4.636, 22.402], [5.908, 8.392, 19.658], [0.529, 3.147, 23.865], [8.398, 6.514, 24.046], [6.685, 10.092, 22.345], [9.761, 6.056, 19.236], [8.866, 9.134, 19.123], [6.922, 6.767, 20.495], [1.461, 2.149, 16.445], [5.493, 1.432, 22.11], [5.053, 8.675, 15.875], [4.169, 8.37, 23.467], [1.858, 3.143, 22.339], [8.444, 1.414, 15.15], [2.681, 8.397, 22.052], [1.57, 10.094, 22.422], [4.368, 3.315, 20.066], [4.22, 1.184, 23.719], [2.584, 3.688, 19.04], [1.627, 6.932, 20.316], [9.591, 8.163, 23.623], [0.338, 6.573, 23.927], [5.384, 8.537, 21.792], [2.759, 4.935, 22.112], [5.396, 5.1, 21.931], [5.746, 1.874, 24.727], [5.643, 5.088, 19.863], [10.125, 2.16, 15.701], [8.616, 3.093, 24.427], [6.895, 6.462, 22.529], [10.37, 7.892, 19.763], [8.004, 1.004, 22.997], [5.207, 4.942, 17.894], [4.288, 5.071, 23.621], [2.846, 7.872, 18.931], [7.368, 4.504, 19.13], [6.661, 10.338, 20.263], [6.967, 8.833, 15.142], [3.445, 3.148, 23.79], [0.802, 7.792, 17.968], [7.522, 5.005, 14.382], [3.276, 2.828, 17.298], [5.517, 6.9, 23.903], [2.699, 1.279, 22.198], [1.652, 6.598, 22.358], [5.064, 2.057, 16.541], [5.688, 1.592, 18.418], [5.977, 4.426, 24.407], [0.832, 3.59, 17.923], [4.644, 1.16, 19.962], [1.406, 9.574, 19.854], [8.346, 0.622, 19.076], [6.806, 2.941, 23.488], [2.459, 9.896, 12.315], [8.897, 6.71, 16.069], [2.003, 5.015, 15.741], [1.462, 0.388, 17.375], [5.24, 5.028, 13.558], [2.63, 1.367, 19.457], [1.217, 2.639, 11.732], [9.373, 10.128, 14.602], [1.409, 7.696, 11.216], [9.024, 6.255, 13.769], [0.784, 0.428, 13.727], [5.294, 6.536, 15.493], [6.399, 8.422, 17.695], [8.231, 2.262, 20.227], [9.4, 3.913, 19.858], [8.331, 9.843, 12.129], [0.3, 5.714, 17.21], [4.106, 8.91, 14.108], [7.193, 4.815, 16.636], [4.179, 9.549, 19.422], [8.513, 7.899, 12.592], [2.19, 1.567, 14.756], [8.374, 8.79, 16.556]]}, "structure_after_r2SCAN": {"cell_angstrom": [10.5, 10.5, 30.0], "elements": "Si Si O O Si O Si O Si Si O O O O O O Si O O Si O O Si O O O O O Si O O O O Si O O Si Si O O Si O Si Si O O Si Si O O O O O O Si O O O O O O O Si O O Si O Si Si O O Si O O O O O O Hf O Hf O O O Hf O O O O O O O Hf O O Hf O O O Hf O Hf Hf Hf Hf O Hf O Hf Hf O Hf O O O O O Hf O O Hf Hf O O Hf Hf O O O O O O O O O Hf Hf O O O Hf O Hf Hf O O O O Dy O O O O Ce Dy O O O Ce Ce Ce O Ce O O O Ce", "tags": "01010000111000011101111001001111111001100001110001010110001110011110111022211112211121111122122211112122122121122121211221212111121112221121111211111111111111111111111", "positions_angstrom": [[4.026, 0.804, 6.242], [8.805, 4.48, 10.396], [7.85, 9.579, 5.396], [8.105, 5.873, 10.014], [6.425, 9.243, 6.154], [7.815, 1.216, 8.61], [9.622, 6.257, 6.071], [5.628, 2.714, 8.889], [5.096, 7.5, 11.085], [2.15, 3.257, 10.521], [0.573, 4.28, 13.745], [0.784, 2.546, 5.551], [5.471, 4.987, 5.602], [0.204, 5.222, 5.371], [9.85, 6.064, 7.69], [6.086, 7.6, 9.781], [6.911, 2.068, 9.642], [3.712, 6.8, 10.527], [6.724, 6.075, 7.663], [6.686, 6.208, 9.262], [10.154, 4.285, 9.547], [3.736, 3.528, 10.392], [10.461, 3.332, 12.6], [9.876, 7.841, 5.724], [8.093, 5.905, 5.562], [7.17, 1.003, 13.444], [2.8, 4.302, 5.49], [1.184, 4.244, 7.564], [1.693, 5.445, 14.152], [6.535, 1.187, 10.971], [1.493, 6.451, 8.995], [2.025, 2.04, 9.396], [4.975, 0.276, 16.005], [4.711, 3.979, 9.186], [5.668, 5.086, 9.808], [3.598, 0.368, 7.776], [8.024, 10.09, 8.52], [1.324, 0.611, 18.948], [4.871, 4.045, 15.501], [4.524, 2.376, 6.086], [1.084, 0.961, 5.854], [5.212, 10.276, 5.77], [9.383, 9.387, 5.966], [2.161, 6.463, 10.477], [9.395, 4.429, 11.929], [4.629, 0.801, 12.749], [1.238, 4.073, 5.952], [2.177, 0.593, 8.564], [4.113, 4.438, 7.743], [5.791, 3.201, 12.612], [6.049, 7.687, 5.755], [9.68, 2.026, 13.101], [2.629, 0.649, 5.374], [8.236, 9.576, 10.026], [5.989, 1.654, 12.496], [6.734, 9.429, 7.756], [9.28, 9.691, 7.571], [1.032, 0.646, 7.442], [7.861, 3.239, 10.186], [0.075, 10.011, 11.696], [4.768, 9.046, 11.476], [10.432, 10.447, 5.273], [4.257, 4.004, 6.186], [5.803, 6.717, 12.256], [0.661, 6.702, 14.307], [4.052, 9.795, 12.724], [1.918, 9.903, 9.662], [0.467, 5.274, 8.584], [1.436, 9.352, 11.119], [3.04, 5.525, 13.341], [1.775, 4.886, 10.822], [6.55, 6.152, 6.069], [5.461, 10.069, 23.887], [7.927, 8.65, 22.544], [2.911, 10.192, 24.0], [10.32, 1.204, 19.148], [9.116, 4.426, 17.291], [0.251, 1.387, 22.053], [3.921, 5.652, 16.499], [10.434, 10.22, 24.043], [9.763, 1.646, 23.69], [2.598, 5.688, 18.23], [0.073, 8.48, 21.881], [7.048, 2.678, 16.007], [9.53, 4.983, 23.557], [4.525, 7.039, 19.573], [1.239, 3.542, 20.404], [8.258, 0.545, 17.019], [3.607, 7.797, 16.978], [0.052, 5.195, 21.888], [3.022, 6.85, 23.928], [7.951, 4.798, 22.373], [5.926, 8.534, 19.635], [0.526, 3.309, 23.836], [8.396, 6.675, 24.018], [6.682, 10.254, 22.317], [9.791, 6.212, 19.18], [8.878, 9.249, 19.068], [6.928, 6.924, 20.462], [1.511, 2.252, 16.381], [5.491, 1.594, 22.081], [5.099, 8.742, 15.826], [4.166, 8.532, 23.438], [1.856, 3.305, 22.311], [8.459, 1.467, 15.132], [2.679, 8.559, 22.024], [1.567, 10.256, 22.394], [4.385, 3.451, 20.014], [4.218, 1.346, 23.691], [2.597, 3.777, 18.99], [1.655, 7.083, 20.273], [9.588, 8.325, 23.595], [0.336, 6.735, 23.899], [5.378, 8.701, 21.752], [2.756, 5.097, 22.083], [5.401, 5.246, 21.899], [5.744, 2.036, 24.699], [5.637, 5.234, 19.845], [10.165, 2.193, 15.632], [8.613, 3.255, 24.399], [6.892, 6.624, 22.5], [10.398, 8.03, 19.736], [8.002, 1.165, 22.969], [5.258, 5.098, 17.847], [4.285, 5.233, 23.592], [2.874, 8.007, 18.886], [7.364, 4.648, 19.145], [6.684, 10.473, 20.226], [7.029, 8.833, 15.091], [3.442, 3.31, 23.761], [0.827, 7.914, 17.923], [7.535, 5.065, 14.366], [3.325, 2.897, 17.253], [5.514, 7.062, 23.874], [2.696, 1.441, 22.169], [1.649, 6.76, 22.33], [5.105, 2.135, 16.495], [5.714, 1.704, 18.374], [5.974, 4.588, 24.378], [0.884, 3.687, 17.847], [4.666, 1.295, 19.926], [1.408, 9.717, 19.822], [8.362, 0.736, 19.028], [6.803, 3.103, 23.459], [2.442, 9.939, 12.31], [8.928, 6.736, 16.047], [2.046, 5.038, 15.707], [1.506, 0.503, 17.336], [5.248, 5.077, 13.531], [2.638, 1.505, 19.431], [1.202, 2.672, 11.728], [9.393, 10.182, 14.556], [1.399, 7.72, 11.215], [9.03, 6.3, 13.771], [0.786, 0.529, 13.691], [5.312, 6.611, 15.421], [6.431, 8.508, 17.652], [8.248, 2.386, 20.158], [9.421, 4.052, 19.818], [8.337, 9.875, 12.126], [0.354, 5.833, 17.175], [4.128, 8.978, 14.079], [7.222, 4.885, 16.652], [4.192, 9.684, 19.365], [8.6, 7.936, 12.554], [2.236, 1.652, 14.698], [8.406, 8.849, 16.554]]}, "notes_on_the_results": {"known_limit": "Where our DFT code holds a lanthanide's 4f shell in the core, it uses pslibrary's PAW files with an added f projector. That projector was set by agreement with VASP, so a repeat in VASP isn't wholly independent. "}, "run_times": ["melt and quench of 2 cells with the learned potential PET-MAD, 64 runs (167 atoms): 2,269 to 6,037 s each on 4 vCPUs (AMD EPYC, Intel Xeon).", "r²SCAN relaxation in our DFT code, 127 runs (167 atoms): 453 to 4,989 s each on 16 vCPUs (AMD EPYC, Intel Xeon).", "HSE06 single point in our DFT code, 4 runs (167 atoms): 740 to 1,771 s each on 16 vCPUs (Intel Xeon).", "r²SCAN relaxation in our DFT code, with no result as it passed its time limit: 21,604 s on 16 vCPUs (Intel Xeon)."]}